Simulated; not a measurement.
{"formula": "Fe3Cr12S20", "space_group": "P-1", "property": "magnetic moments under pressure", "method": {"name": "r²SCAN, from cells of slightly less and more volume with the shape and atoms relaxed, at 0 K", "program": "dft", "known_error": "In our tests of r²SCAN on three strongly magnetic metals, the net moment's fall with pressure was within 12% of the measured one in two of them, but three times too small in YFe₂, and in 29 crystals whose d ln m/d ln V was 1 or more, another meta-GGA found no magnetic order in half, and typically differed by a factor of two in the rest."}, "notes": ["r²SCAN can give V, Cr or Mn moments that are too large, or that the real metal lacks, and may then make it far too soft. In one test, on ten metals in which a third or more of the atoms were of those elements and had at least 1 μB, three bulk moduli were 24 to 43% below the measured ones, and the rest within 18%.", "The remaining notes are on the crystal's structure and ground state.", "Without a U, r²SCAN can turn an insulating sulfide or selenide with moments into a metal, as r²SCAN did GaV₄S₈ in our tests, though most such metals had no gap in HSE06 either.", "r²SCAN can give a metal moments that are too large, or that the real one lacks, and can choose the wrong order.", "r²SCAN's large moments on Cr made several metals' volumes over 5% too large in our tests.", "r²SCAN puts the magnetic metals Cr, Fe and Co too low in energy beside many of their compounds, so this crystal's energy above the hull may be too high."], "caution": "The crystal's structure or ground state is in some doubt; see the notes after the results.", "values": {"log_moment_slope_with_log_volume": 0.45, "hydrostatic_bulk_modulus_GPa": 78.5}, "structure": {"cell": {"a": 8.233, "b": 8.274, "c": 9.186, "alpha": 76.9, "beta": 76.46, "gamma": 86.72}, "sites": [["Fe", "1a", 0, 0, 0], ["Fe", "2i", 0.3984, 0.3976, 0.3982], ["Cr", "2i", 0.06, 0.5295, 0.8059], ["Cr", "2i", 0.1449, 0.6655, 0.3925], ["Cr", "2i", 0.2002, 0.1997, 0.2001], ["Cr", "2i", 0.256, 0.7349, 0.0105], ["Cr", "2i", 0.3451, 0.8655, 0.5928], ["Cr", "2i", 0.4607, 0.9276, 0.2079], ["S", "2i", 0.001, 0.2558, 0.8053], ["S", "2i", 0.1012, 0.3684, 0.3954], ["S", "2i", 0.0975, 0.828, 0.804], ["S", "2i", 0.2016, 0.9421, 0.3925], ["S", "2i", 0.1999, 0.458, 1.0085], ["S", "2i", 0.3022, 0.5707, 0.5957], ["S", "2i", 0.2971, 0.0322, 0.0064], ["S", "2i", 0.3976, 0.1427, 0.5927], ["S", "2i", 0.4011, 0.6547, 0.2072], ["S", "2i", 0.5024, 0.7726, 0.7981]], "relaxed_in": "r²SCAN", "starting_structure": "a calculated one from the Materials Project"}, "ground_state": {"method": "r²SCAN", "program": "dft", "energy_above_hull_meV_per_atom": 19, "magnetic_order": "ferrimagnetic", "kind_of_order_is_decided_in_this_method": false}, "notes_on_the_results": {"notes": ["With 2% less and more volume (steps of 0.02 in ln V), and the shape and atoms relaxed, in the same magnetic order, the pressure changes by +1.63 and −1.51 GPa, which is a bulk modulus of 78.5 GPa. Each 1% of volume changes a by 0.39%, b by 0.32% and c by 0.28%, and the angles too.", "The integral of the spin density's size, which is 1.48 μB per atom, changes by −0.92% when squeezed and by +0.88% when stretched, so d ln m/d ln V is 0.45. The net moment doesn't change.", "The remaining notes are on the crystal's structure and ground state.", "The magnetic order is undecided, since the lowest states are too close to rank with confidence."]}, "run_times": {"this_property": ["r²SCAN relaxation in a fixed cell, 9 runs (35 atoms, 144 k-points, spin-polarised): from 5.8 min (3 steps) to 9.3 min (4 steps) on 16 vCPUs (Intel Xeon), summing to 66 min."]}}